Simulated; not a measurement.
{"formula": "ScCuAl4", "space_group": "Cmcm", "property": "Bader charges", "method": {"name": "r²SCAN, with Bader's analysis of the density", "program": "our DFT code", "known_error": "In our tests on over 100 crystals, our DFT code's and VASP's mean charges of an element differed by 0.01 e in the median, and by about 0.3 e at most, in perchlorates, where our DFT code's match a calculation with all the electrons."}, "notes": ["Sites are numbered by element in the order of the structure's list, and are given only where an element's atoms differ by 0.05 e or more.", "A Bader charge is not an oxidation state: in a salt it's usually smaller, and in an alloy it also counts how the atoms share the space.", "Our own script averages the atoms' charges, and gives any maximum of the density on a bond between two like atoms of a non-metal or metalloid to those atoms.", "Electrons between the atoms, as in an electride, count as an atom's unless the density has a maximum there."], "structure": {"cell": {"a": 3.954, "b": 15.028, "c": 6.631}, "sites": [["Sc", "4c", 0, 0.3837, 0.25], ["Cu", "4c", 0, 0.7328, 0.25], ["Al", "4a", 0, 0, 0], ["Al", "4c", 0, 0.5732, 0.25], ["Al", "8f", 0, 0.1821, 0.0528]], "relaxed_in": "r²SCAN", "starting_structure": "a calculated one from the Alexandria database"}, "values": {"mean_charges_e": {"Sc": 1.44, "Cu": -3.25, "Al": 0.45}, "charges_of_unlike_sites_e": {"Al1": -0.27, "Al2": 0.14, "Al3": 0.97}, "mean_basin_volumes_Å3": {"Sc": 12.3, "Cu": 26.8, "Al": 14.9}}, "ground_state": {"method": "r²SCAN", "program": "our DFT code", "energy_above_hull_meV_per_atom": 71, "magnetic_order": "none"}, "run_times": {"this_property": ["Our DFT code, r²SCAN single point with Bader charges (12 atoms, 480 k-points): 11 s on 16 vCPUs (AMD EPYC)."]}}